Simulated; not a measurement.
{"formula": "YInSn", "space_group": "P3m1", "property": "relaxed structure and formation energy", "method": {"name": "r²SCAN", "program": "dft", "known_error": "On alloys and other crystals with few anions or none in our tests, it missed measured formation enthalpies by 0.05 eV per atom and volumes by 1.5% on average. Its competing phases and elements may have used any of our builds. Put on one zero, their energies agreed within 0.13 meV per atom in nine of ten, but about one magnetic run in fifty ended in another state."}, "notes": ["The values with spin–orbit coupling rest on a further run, with no atom moved. All the others leave it out.", "The hull is built from a list of measured and predicted phases of these elements, in the same method. Most of those were relaxed by a learned potential and then loosely by DFT, which in a few left the potential's cell as it was.", "In our tests the cohesive energies of 22 transition metals missed by 0.4 eV per atom on average, and a compound carries its elements' errors in proportion.", "The states at the Fermi level are averaged over about 0.1 eV.", "The formation energy is relative to hcp Y (ferromagnetic in r²SCAN, unlike the real metal; the moments lower that metal by about 40 meV per Y atom), tetragonal In and grey Sn.", "Our list of phases has no other structure of this formula, so none was compared.", "r²SCAN puts grey tin, the reference for Sn, about 0.1 eV per atom too far below white tin, the metal (against the real difference in Mehl et al., arXiv:2010.07168). So a metal's formation energy can be about 0.1 eV too high for each Sn atom, as our fit to measured intermetallics also finds, with a wide scatter. That changes its energy above the hull only where elemental Sn is a competing phase."], "structure": {"cell": {"a": 4.559, "c": 4.571}, "sites": [["Y", "1a", 0, 0, 0], ["In", "1b", "1/3", "2/3", 0.3665], ["Sn", "1c", "2/3", "1/3", 0.614]], "relaxed_in": "r²SCAN", "before_relaxation": {"source": "a guess, made by putting other elements into a known structure and scaling its cell", "space_group": "P3m1", "cell": {"a": 4.526, "c": 4.647}, "sites": [["Y", "1a", 0, 0, 0], ["In", "1b", "1/3", "2/3", 0.3598], ["Sn", "1c", "2/3", "1/3", 0.5524]]}}, "values": {"formation_energy_eV_per_atom": -0.5, "energy_above_hull_meV_per_atom": 138, "cohesive_energy_eV_per_atom": 3.76, "band_gap_eV": 0.0, "states_at_fermi_level_per_eV_per_atom": 0.09, "unenhanced_sommerfeld_coefficient_mJ_per_K2_per_mol_of_atoms": 0.21, "density_g_per_cm3": 6.51, "volume_Å3_per_atom": 27.42, "magnetic_order": "none", "formation_energy_with_spin_orbit_eV_per_atom": -0.504, "band_gap_with_spin_orbit_eV": 0.0, "states_at_fermi_level_with_spin_orbit_per_eV_per_atom": 0.08, "dimensions_of_bonding": 3, "is_polar": true, "nearest_neighbours_Å": {"In–Sn": 2.86, "Y–In": 3.12}, "neighbours": {"Y": "3 In at 3.12 Å and 3 Sn at 3.17 Å", "In": "3 Sn at 2.86 Å and 3 Y at 3.12 Å", "Sn": "3 In at 2.86 Å and 3 Y at 3.17 Å"}, "lowest_mixture_of_other_formulas": [{"formula": "YIn3", "space_group": "Pm-3m", "share_of_atoms": 0.444, "formation_energy_eV_per_atom": -0.528, "structure_is_from": "the Materials Project"}, {"formula": "YSn2", "space_group": "Cmcm", "share_of_atoms": 0.333, "formation_energy_eV_per_atom": -0.639, "structure_is_from": "the Materials Project"}, {"formula": "YSn", "space_group": "Cmcm", "share_of_atoms": 0.222, "formation_energy_eV_per_atom": -0.853, "structure_is_by_analogy": true}], "energy_above_that_mixture_meV_per_atom": 138}, "notes_on_the_results": {"notes": ["DFT reaches this structure both by itself and after a learned potential has taken the relaxation's first steps. No distortion of lower symmetry was looked for, except any that an order of spins or orbitals brings, so the crystal may be unstable against one.", "No lower state came from starting with parallel spins.", "It has no gap, as the valence and conduction bands overlap, by at least 0.42 eV.", "With spin–orbit coupling it has no gap, as the valence and conduction bands overlap by at least 0.31 eV. Without it there is none, as they overlap by at least 0.42 eV. The two overlaps come from different k-points, so a change in them needn't all be the coupling's."]}, "run_times": {"relaxation_and_ground_state": ["The learned potential PET-MAD, first guess at the structure, which DFT may not use (3 atoms): 11 s on 4 vCPUs (AMD EPYC).", "r²SCAN single point, 5 runs (3 atoms): from 9 s (486 k-points, light settings) to 27 s (486 k-points, spin-polarised, light settings) on 4 vCPUs (Intel Xeon), summing to 71 s.", "r²SCAN relaxation, 2 runs (3 atoms): 10 s (180 k-points, 4 steps) and 16 s (486 k-points, 5 steps) on 4 vCPUs (Intel Xeon).", "r²SCAN relaxation (3 atoms, 15×15×15 k-mesh, 5 steps): 25 s on 16 vCPUs (Intel Xeon).", "r²SCAN single point with band energies, 3 runs (3 atoms, 675 k-points): from 9 s (bands at 28 k-points) to 44 s (bands at 375 k-points) on 4 vCPUs (Intel Xeon), summing to 63 s.", "r²SCAN single point with band energies (3 atoms, 675 k-points, bands at 1,036 k-points): 13 s on 16 vCPUs (Intel Xeon).", "r²SCAN single point with density of states (3 atoms, 13×13×13 k-mesh): 26 s on 4 vCPUs (Intel Xeon).", "r²SCAN+SOC single point with density of states (3 atoms, 13×13×13 k-mesh): 41 s on 16 vCPUs (Intel Xeon).", "r²SCAN+SOC single point with band energies (3 atoms, 13×13×13 k-mesh, bands at 11 k-points): 28 s on 16 vCPUs (Intel Xeon).", "Together these used 42 vCPU-minutes."]}}